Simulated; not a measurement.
{"material": "amorphous Ta₀.₈La₀.₂O₁.₉₇N₀.₂₂ on monolayer WSe₂", "family": "amorphous insulators on monolayer channels", "design": {"channel": "WSe2", "host": "Ta", "guest": "La", "share": 0.2, "nitrogen": 0.1}, "what": "one periodic stack of amorphous Ta₀.₈La₀.₂O₁.₉₇N₀.₂₂ and monolayer WSe₂, with two interfaces", "formula": "La7Ta29W12H8N8O75Se24", "method": "A stack is periodic, with one perfect trigonal prismatic sheet of 12 formula units between the two faces of a film of the insulator. The film was melted and quenched alone by the learned potential PET-MAD, with every mass set to 25 u, and four hydrogens on each face, which extra anions balance (two H₂O in an oxide). Restraints kept it within 21 Å, the anions apart, and each hydrogen on an anion near its face. That potential, with D3's dispersion, laid the sheet on the film and set the stack's height. Then r²SCAN+rVV10 relaxed its atoms for up to about eight steps at Γ, and r²SCAN at one other k-point lined up the sheet and the film's middle by the potentials at their atoms. The insulator's edges are medians over 6 cells of the glass alone, which PET-MAD quenched and r²SCAN relaxed. They are from PBE0 with 1/ε∞ of exact exchange, in one snapshot of PET-MAD's zero-point and 300 K vibrations. The sheet is cut from the 2H crystal, as r²SCAN+rVV10 relaxes that. Its edges are the free sheet's in HSE06, each moved as spin–orbit coupling moves r²SCAN's. The code is our DFT code, but for the crystal, the spin–orbit shifts and the glass's ε∞, which are VASP's.", "check_against_measurements": {"summary": "This method failed its check, against 20 barriers for holes by photoemission on MoS₂ and WS₂ of one or more layers. A change of insulator was 1.31 eV off (root mean square), where 0.5 was allowed and predicting no change gives 1.28. The values were 1.0 eV off, and the worst, one each of TiO₂ and ZnO, 2.5 eV. Three changes of channel on silica were 0.95 eV off, against 0.57. Six conduction edges by internal photoemission were from 0.4 eV too low to 1.4 eV too high. These figures are from before hydrogen was tethered to the anions in the melt. The channel's gap, which the barrier for electrons subtracts, is unchecked, as are the density, the permittivity and the bonds.", "properties": {}}, "caveats": ["The barriers rest on the dipoles of the film's faces, which the potential and the assumed amount of hydrogen set, and the standard errors leave that out. The potential feels no long-range field, and nothing keeps a film unpolarised. So a stack's barriers are for the film's middle, between faces whose own can differ by 2 eV. An insulator that is grown on a sheet may meet it quite differently, and its screening of the sheet's gap isn't included.", "A stack has a gap if r²SCAN gives it over 0.3 eV at its one k-point. The others are averaged in, and the mean is unsound if they are the majority.", "By our own rule, a cell is partly crystallised if its cations' strongest Bragg peak is over half a perfect crystal's. Glassy ones have 0.15 to 0.4 of it, and some lie between.", "The hybrid's gaps of these glasses can miss those of real films by about 2 eV either way. Silica's is 9.9 eV against a measured 8.9 (Afanas'ev and Stesmans, 2000).", "The quick quench leaves defects in some films, such as molecules of water, or silicon with under four anions."], "this_stack": {"electron_barrier_ev": 0.895, "hole_barrier_ev": 2.233, "r2scan_gap_at_one_k_point_ev": 2.239}, "mean_of_all_stacks": {"electron_barrier_ev": 0.647, "hole_barrier_ev": 2.483, "percent_with_a_gap": 100.0}, "partly_crystallised": false, "strongest_bragg_peak_of_the_cations": 0.342, "closest_pair_across_without_hydrogen": {"atoms": "Se–O", "angstrom": 2.89}, "hydrogens_on_no_anion": 0, "oxygens_with_two_or_more_hydrogens": 0, "quench_ps": 13.8, "structure_from_learned_potential": {"lattice_angstrom": [[11.424, 0.0, 0.0], [-5.712, 9.894, 0.0], [0.0, 0.0, 26.797]], "sites_fractional": [["W", 0.1709, 0.6707, 0.0547], ["Se", 0.8384, 0.3358, 0.993], ["Se", 0.8386, 0.3375, 0.1174], ["W", 0.3373, 0.0041, 0.0545], ["Se", 0.0044, 0.6701, 0.9926], ["Se", 0.0038, 0.6694, 0.1167], ["W", 0.1709, 0.1685, 0.055], ["Se", 0.8378, 0.8371, 0.9925], ["Se", 0.8364, 0.8341, 0.1171], ["W", 0.3382, 0.5028, 0.0547], ["Se", 0.0034, 0.1683, 0.9939], ["Se", 0.0047, 0.1699, 0.1176], ["W", 0.5033, 0.8356, 0.0549], ["Se", 0.1712, 0.5035, 0.9936], ["Se", 0.1725, 0.5047, 0.117], ["W", 0.505, 0.3366, 0.0548], ["Se", 0.1706, 0.0027, 0.9925], ["Se", 0.1707, 0.0024, 0.117], ["W", 0.6712, 0.6691, 0.0541], ["Se", 0.3375, 0.3354, 0.9928], ["Se", 0.3378, 0.3363, 0.1166], ["W", 0.8381, 0.0019, 0.0559], ["Se", 0.5037, 0.6692, 0.9923], ["Se", 0.505, 0.6693, 0.1159], ["W", 0.6717, 0.1704, 0.0557], ["Se", 0.3375, 0.8373, 0.9928], ["Se", 0.337, 0.838, 0.116], ["W", 0.8373, 0.503, 0.0545], ["Se", 0.5064, 0.1708, 0.9933], ["Se", 0.504, 0.1698, 0.1171], ["W", 0.0038, 0.8365, 0.0547], ["Se", 0.6709, 0.5025, 0.9921], ["Se", 0.6713, 0.5031, 0.1165], ["W", 0.0048, 0.3365, 0.0554], ["Se", 0.6722, 0.003, 0.9944], ["Se", 0.6696, 0.0017, 0.1175], ["N", 0.3938, 0.4122, 0.2523], ["O", 0.0031, 0.1822, 0.4655], ["O", 0.0602, 0.3351, 0.893], ["Ta", 0.9015, 0.0656, 0.7715], ["Ta", 0.1822, 0.5194, 0.8582], ["Ta", 0.4604, 0.4687, 0.8346], ["Ta", 0.7874, 0.3921, 0.3147], ["O", 0.4252, 0.463, 0.3438], ["O", 0.9685, 0.5421, 0.2937], ["Ta", 0.9937, 0.4253, 0.6715], ["O", 0.0007, 0.2848, 0.6424], ["O", 0.5397, 0.3817, 0.5417], ["O", 0.4466, 0.0898, 0.7964], ["Ta", 0.6793, 0.3238, 0.5327], ["O", 0.4362, 0.9112, 0.572], ["Ta", 0.4766, 0.6686, 0.3699], ["O", 0.6581, 0.479, 0.6595], ["O", 0.7973, 0.8704, 0.4313], ["O", 0.8377, 0.1153, 0.3868], ["O", 0.9336, 0.3961, 0.3715], ["La", 0.3781, 0.6176, 0.725], ["O", 0.1752, 0.175, 0.2934], ["O", 0.8501, 0.5638, 0.7912], ["Ta", 0.3135, 0.7543, 0.6097], ["O", 0.2533, 0.6851, 0.8865], ["O", 0.3172, 0.4356, 0.5078], ["O", 0.148, 0.1837, 0.561], ["Ta", 0.5513, 0.2211, 0.4246], ["O", 0.5258, 0.5778, 0.7754], ["O", 0.4305, 0.7578, 0.6554], ["Ta", 0.6462, 0.7792, 0.8166], ["O", 0.2111, 0.8443, 0.6303], ["O", 0.5101, 0.8012, 0.7852], ["Ta", 0.5192, 0.1772, 0.8541], ["N", 0.8283, 0.8476, 0.7837], ["O", 0.5637, 0.1584, 0.6576], ["Ta", 0.4472, 0.81, 0.2662], ["O", 0.0008, 0.4823, 0.8425], ["O", 0.2797, 0.8303, 0.7332], ["Ta", 0.857, 0.3863, 0.7971], ["La", 0.2448, 0.3996, 0.5957], ["Ta", 0.1838, 0.8826, 0.695], ["O", 0.346, 0.1143, 0.8895], ["O", 0.6812, 0.4714, 0.2923], ["La", 0.3401, 0.8553, 0.8209], ["Ta", 0.2611, 0.3631, 0.3081], ["O", 0.1551, 0.0235, 0.4729], ["O", 0.1549, 0.5812, 0.6498], ["O", 0.1689, 0.4576, 0.2941], ["O", 0.7658, 0.7283, 0.6052], ["O", 0.2781, 0.6233, 0.5614], ["O", 0.6544, 0.6406, 0.2223], ["La", 0.2006, 0.8917, 0.421], ["O", 0.5288, 0.3606, 0.8547], ["Ta", 0.6197, 0.3176, 0.6911], ["Ta", 0.0584, 0.0853, 0.5064], ["O", 0.7523, 0.2601, 0.2738], ["Ta", 0.2704, 0.2442, 0.7297], ["O", 0.0703, 0.1391, 0.7439], ["N", 0.5058, 0.6921, 0.2926], ["O", 0.6397, 0.9157, 0.4968], ["O", 0.7917, 0.0386, 0.7181], ["O", 0.516, 0.363, 0.4412], ["Ta", 0.9449, 0.5246, 0.4407], ["Ta", 0.6942, 0.9689, 0.4239], ["O", 0.8394, 0.6117, 0.4188], ["O", 0.2455, 0.5803, 0.7943], ["O", 0.8714, 0.2085, 0.7994], ["O", 0.4304, 0.771, 0.2025], ["Ta", 0.7252, 0.8184, 0.5544], ["O", 0.9671, 0.0789, 0.8466], ["O", 0.2904, 0.6115, 0.3751], ["O", 0.6663, 0.2995, 0.3695], ["La", 0.2787, 0.6171, 0.4721], ["O", 0.5695, 0.9935, 0.2724], ["O", 0.7706, 0.4726, 0.5748], ["O", 0.0019, 0.8604, 0.3704], ["Ta", 0.9303, 0.7483, 0.7773], ["O", 0.6279, 0.0924, 0.443], ["N", 0.5581, 0.8596, 0.3816], ["O", 0.5022, 0.1584, 0.4991], ["La", 0.8103, 0.1448, 0.8854], ["Ta", 0.6352, 0.5363, 0.5927], ["O", 0.2658, 0.3749, 0.6913], ["O", 0.3729, 0.8731, 0.4741], ["N", 0.7791, 0.3824, 0.4733], ["O", 0.7271, 0.2899, 0.8499], ["O", 0.2628, 0.7488, 0.2931], ["N", 0.488, 0.6082, 0.4361], ["O", 0.0875, 0.8318, 0.8103], ["O", 0.2261, 0.0595, 0.7032], ["Ta", 0.5247, 0.9995, 0.5107], ["Ta", 0.8298, 0.7558, 0.3908], ["Ta", 0.1333, 0.5935, 0.3259], ["O", 0.1385, 0.2989, 0.3709], ["La", 0.7298, 0.1027, 0.6404], ["Ta", 0.9942, 0.2788, 0.406], ["O", 0.4512, 0.2873, 0.7163], ["O", 0.683, 0.164, 0.555], ["O", 0.7021, 0.9215, 0.859], ["Ta", 0.4899, 0.4873, 0.4841], ["O", 0.9039, 0.9315, 0.5296], ["O", 0.3216, 0.4673, 0.8729], ["O", 0.8151, 0.3655, 0.6583], ["N", 0.534, 0.0337, 0.8838], ["O", 0.3948, 0.0909, 0.3974], ["O", 0.9883, 0.4253, 0.7408], ["O", 0.0642, 0.6573, 0.4817], ["O", 0.5983, 0.6403, 0.8648], ["O", 0.0912, 0.6583, 0.3851], ["O", 0.6767, 0.9117, 0.5969], ["O", 0.6837, 0.676, 0.3456], ["O", 0.9973, 0.7703, 0.7106], ["O", 0.3137, 0.3218, 0.7926], ["O", 0.0591, 0.4339, 0.4515], ["O", 0.4656, 0.5034, 0.6146], ["Ta", 0.5694, 0.5545, 0.283], ["O", 0.7073, 0.3181, 0.7503], ["N", 0.6138, 0.6378, 0.5282], ["H", 0.3827, 0.3937, 0.2151], ["H", 0.2094, 0.1353, 0.2702], ["H", 0.6268, 0.6975, 0.2053], ["H", 0.6391, 0.0901, 0.2714], ["H", 0.1113, 0.2914, 0.9011], ["H", 0.2953, 0.1579, 0.8809], ["H", 0.9573, 0.995, 0.8585], ["H", 0.5136, 0.977, 0.9151]]}, "structure_after_r2scan": {"lattice_angstrom": [[11.424, 0.0, 0.0], [-5.712, 9.894, 0.0], [0.0, 0.0, 26.797]], "sites_fractional": [["W", 0.167, 0.6689, 0.0534], ["Se", 0.8344, 0.3344, 0.9913], ["Se", 0.8346, 0.3359, 0.1162], ["W", 0.3341, 0.0021, 0.0534], ["Se", 0.0007, 0.6686, 0.9908], ["Se", 0.9999, 0.6674, 0.1158], ["W", 0.1669, 0.167, 0.0537], ["Se", 0.834, 0.8347, 0.9912], ["Se", 0.8332, 0.8329, 0.1162], ["W", 0.334, 0.5011, 0.0534], ["Se", 0.9993, 0.1663, 0.9921], ["Se", 0.001, 0.1681, 0.1164], ["W", 0.4983, 0.833, 0.054], ["Se", 0.1675, 0.5022, 0.9918], ["Se", 0.1679, 0.5024, 0.116], ["W", 0.5014, 0.3351, 0.0535], ["Se", 0.1668, 0.0007, 0.9911], ["Se", 0.1673, 0.001, 0.116], ["W", 0.6666, 0.6674, 0.0531], ["Se", 0.3337, 0.3339, 0.9911], ["Se", 0.3341, 0.3344, 0.1156], ["W", 0.834, 0.0, 0.0546], ["Se", 0.4994, 0.6675, 0.9907], ["Se", 0.5001, 0.6671, 0.1155], ["W", 0.6677, 0.1686, 0.0543], ["Se", 0.3334, 0.8354, 0.9911], ["Se", 0.3326, 0.8352, 0.1158], ["W", 0.8338, 0.5016, 0.0532], ["Se", 0.5024, 0.1694, 0.9918], ["Se", 0.5007, 0.1685, 0.1163], ["W", 0.0003, 0.8344, 0.0536], ["Se", 0.667, 0.5014, 0.9905], ["Se", 0.6677, 0.5014, 0.1156], ["W", 0.001, 0.3348, 0.0539], ["Se", 0.6673, 1.0, 0.9929], ["Se", 0.6657, 0.9999, 0.1165], ["N", 0.4014, 0.4131, 0.2524], ["O", 0.0054, 0.1795, 0.4658], ["O", 0.0572, 0.3343, 0.8924], ["Ta", 0.8948, 0.0633, 0.7765], ["Ta", 0.179, 0.5228, 0.8594], ["Ta", 0.4576, 0.4749, 0.8342], ["Ta", 0.7988, 0.3991, 0.3161], ["O", 0.433, 0.466, 0.3422], ["O", 0.9803, 0.5519, 0.2971], ["Ta", 0.9826, 0.4191, 0.6707], ["O", 0.9918, 0.2775, 0.6441], ["O", 0.5455, 0.3807, 0.5411], ["O", 0.4392, 0.0926, 0.7962], ["Ta", 0.6841, 0.3208, 0.5339], ["O", 0.4326, 0.9083, 0.5721], ["Ta", 0.4912, 0.6727, 0.3697], ["O", 0.6491, 0.4641, 0.659], ["O", 0.8078, 0.8724, 0.4342], ["O", 0.8442, 0.1174, 0.3871], ["O", 0.9407, 0.3993, 0.3733], ["La", 0.3675, 0.6133, 0.7251], ["O", 0.1703, 0.1836, 0.2883], ["O", 0.852, 0.5646, 0.7906], ["Ta", 0.3033, 0.7498, 0.6084], ["O", 0.2504, 0.6909, 0.8858], ["O", 0.3233, 0.4387, 0.5069], ["O", 0.1518, 0.1886, 0.5606], ["Ta", 0.5603, 0.2205, 0.425], ["O", 0.5269, 0.583, 0.7739], ["O", 0.4174, 0.7449, 0.6535], ["Ta", 0.6418, 0.7807, 0.8112], ["O", 0.2048, 0.8424, 0.6294], ["O", 0.5019, 0.7995, 0.7803], ["Ta", 0.5161, 0.1812, 0.8535], ["N", 0.8282, 0.8466, 0.7825], ["O", 0.5512, 0.1418, 0.6626], ["Ta", 0.4613, 0.821, 0.2684], ["O", 0.9963, 0.4842, 0.8445], ["O", 0.2761, 0.8268, 0.7313], ["Ta", 0.8554, 0.3889, 0.798], ["La", 0.2426, 0.4025, 0.5957], ["Ta", 0.1785, 0.881, 0.6946], ["O", 0.3466, 0.1216, 0.8911], ["O", 0.6918, 0.4773, 0.2931], ["La", 0.3379, 0.8587, 0.8187], ["Ta", 0.2666, 0.3678, 0.3078], ["O", 0.1532, 0.0176, 0.4755], ["O", 0.1424, 0.574, 0.6462], ["O", 0.1763, 0.4636, 0.2935], ["O", 0.7603, 0.7215, 0.6079], ["O", 0.2726, 0.6214, 0.5593], ["O", 0.6594, 0.6424, 0.2216], ["La", 0.2063, 0.8944, 0.4224], ["O", 0.5244, 0.3656, 0.8538], ["Ta", 0.6082, 0.3048, 0.6935], ["Ta", 0.0585, 0.0833, 0.5081], ["O", 0.7687, 0.2708, 0.2743], ["Ta", 0.2611, 0.2423, 0.7302], ["O", 0.0636, 0.1392, 0.7478], ["N", 0.5133, 0.6944, 0.2925], ["O", 0.6439, 0.9153, 0.4984], ["O", 0.784, 0.0359, 0.723], ["O", 0.5194, 0.358, 0.4413], ["Ta", 0.9508, 0.5239, 0.442], ["Ta", 0.7046, 0.9708, 0.4257], ["O", 0.8455, 0.609, 0.4183], ["O", 0.2373, 0.5794, 0.7948], ["O", 0.8728, 0.2147, 0.8018], ["O", 0.4574, 0.7998, 0.2038], ["Ta", 0.725, 0.815, 0.5568], ["O", 0.9694, 0.0812, 0.8504], ["O", 0.303, 0.6143, 0.3746], ["O", 0.6752, 0.3015, 0.3701], ["La", 0.2861, 0.618, 0.4704], ["O", 0.5795, 0.0022, 0.2832], ["O", 0.7741, 0.4711, 0.5755], ["O", 0.0035, 0.8564, 0.3701], ["Ta", 0.9304, 0.7486, 0.7757], ["O", 0.6349, 0.0913, 0.4446], ["N", 0.5688, 0.8618, 0.383], ["O", 0.5092, 0.158, 0.4998], ["La", 0.8081, 0.1507, 0.8861], ["Ta", 0.6361, 0.5311, 0.5937], ["O", 0.2574, 0.3703, 0.6897], ["O", 0.378, 0.8726, 0.474], ["N", 0.785, 0.3788, 0.4743], ["O", 0.7236, 0.2937, 0.851], ["O", 0.2736, 0.757, 0.2936], ["N", 0.4988, 0.6049, 0.4349], ["O", 0.0921, 0.8381, 0.8058], ["O", 0.2166, 0.0571, 0.7041], ["Ta", 0.5284, 0.9972, 0.5122], ["Ta", 0.8334, 0.7542, 0.3921], ["Ta", 0.1477, 0.602, 0.3269], ["O", 0.1484, 0.3038, 0.3721], ["La", 0.7221, 0.0927, 0.6442], ["Ta", 0.0012, 0.2802, 0.4066], ["O", 0.4421, 0.2828, 0.7175], ["O", 0.6853, 0.1606, 0.5573], ["O", 0.7061, 0.9401, 0.8461], ["Ta", 0.4948, 0.484, 0.4845], ["O", 0.9046, 0.9353, 0.5354], ["O", 0.32, 0.472, 0.8735], ["O", 0.8004, 0.3489, 0.6596], ["N", 0.5282, 0.036, 0.8828], ["O", 0.4033, 0.0888, 0.3981], ["O", 0.9816, 0.4252, 0.7401], ["O", 0.0674, 0.6562, 0.4832], ["O", 0.5929, 0.6524, 0.8631], ["O", 0.1076, 0.662, 0.3881], ["O", 0.6679, 0.9018, 0.5989], ["O", 0.6886, 0.6783, 0.3463], ["O", 0.9914, 0.7656, 0.7084], ["O", 0.3105, 0.3336, 0.7909], ["O", 0.0649, 0.4332, 0.4531], ["O", 0.4632, 0.496, 0.6127], ["Ta", 0.5763, 0.5551, 0.2818], ["O", 0.6996, 0.3158, 0.7527], ["N", 0.6195, 0.6368, 0.5275], ["H", 0.3877, 0.3875, 0.2157], ["H", 0.2057, 0.1336, 0.2716], ["H", 0.632, 0.6985, 0.2039], ["H", 0.6495, 0.0952, 0.2756], ["H", 0.1043, 0.284, 0.8936], ["H", 0.2989, 0.17, 0.8853], ["H", 0.9655, 0.9992, 0.8616], ["H", 0.5067, 0.9744, 0.9128]]}, "definitions": "The barrier for holes is the channel's valence edge less the insulator's, and that for electrons is the insulator's conduction edge less the channel's. By our own rule, the glass's valence edge passes over one filled level for every 20 anions, which in oxides usually puts it 0.2 to 0.7 eV under the highest, and with nitrogen can put it further. Its conduction edge passes over up to as many empty levels that are spread over fewer than ten atoms.", "run_times": ["r²SCAN and HSE06 on the channel in our DFT code, 2 runs (3 to 12 atoms): 24 to 45 s each on 16 vCPUs (AMD EPYC, Intel Xeon).", "melt, quench and vibrations of the glass with PET-MAD, 6 runs (96 atoms): 2,032 to 2,554 s each on 4 vCPUs (AMD EPYC).", "r²SCAN relaxation of the glass in our DFT code, 6 runs (96 atoms): 201 to 747 s each on 16 vCPUs (AMD EPYC, Intel Xeon).", "levels of the glass in our DFT code, once with HSE06 and twice with dielectric-dependent PBE0, 6 runs (96 atoms): 239 to 379 s each on 16 vCPUs (AMD EPYC, Intel Xeon).", "melt and quench of the film with PET-MAD, 16 runs (127 atoms): 1,803 to 2,802 s each on 4 vCPUs (AMD EPYC).", "relaxation of the sheet on the film with PET-MAD and D3, 16 runs (163 atoms): 360 to 1,049 s each on 4 vCPUs (AMD EPYC).", "r²SCAN+rVV10 relaxation of the stack in our DFT code, 16 runs (163 atoms): 88 to 225 s each on 16 vCPUs (AMD EPYC, Intel Xeon)."]}